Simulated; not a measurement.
{"formula": "CaSi2O5", "space_group": "P-1", "property": "Bader charges", "method": {"name": "r²SCAN, with Bader's analysis of the density", "program": "our DFT code", "known_error": "In our tests on over 100 crystals, our DFT code's and VASP's mean charges of an element differed by 0.01 e in the median, and by about 0.3 e at most, in perchlorates, where our DFT code's match a calculation with all the electrons."}, "notes": ["Sites are numbered by element in the order of the structure's list, and are given only where an element's atoms differ by 0.05 e or more.", "A Bader charge is not an oxidation state: in a salt it's usually smaller, and in an alloy it also counts how the atoms share the space.", "Our own script averages the atoms' charges, and gives any maximum of the density on a bond between two like atoms of a non-metal or metalloid to those atoms.", "The remaining notes are on the crystal's structure and ground state.", "The measured crystal that matches it was made under high pressure, and may be only metastable at normal pressure.", "The gap in r²SCAN is typically 20 to 30% too narrow, by our tests."], "structure": {"cell": {"a": 6.52, "b": 7.243, "c": 7.55, "alpha": 69.52, "beta": 81.63, "gamma": 84.79}, "sites": [["Ca", "2i", 0.113, 0.5291, 0.2135], ["Ca", "2i", 0.3181, 0.9587, 0.3202], ["Si", "1a", 0, 0, 0], ["Si", "1h", 0.5, 0.5, 0.5], ["Si", "2i", 0.158, 0.1841, 0.5785], ["Si", "2i", 0.3, 0.7468, 0.778], ["Si", "2i", 0.3739, 0.3016, 0.93], ["O", "2i", 0.0251, 0.8478, 0.2418], ["O", "2i", 0.0696, 0.199, 0.3869], ["O", "2i", 0.1204, 0.8054, 0.9339], ["O", "2i", 0.2167, 0.4961, 0.9002], ["O", "2i", 0.2496, 0.3998, 0.5386], ["O", "2i", 0.2536, 0.1003, 0.9853], ["O", "2i", 0.3263, 0.9984, 0.6338], ["O", "2i", 0.3846, 0.6893, 0.5809], ["O", "2i", 0.4499, 0.6573, 0.2553], ["O", "2i", 0.4778, 0.2761, 0.1231]], "relaxed_in": "r²SCAN", "starting_structure": "a measured one from the Crystallography Open Database"}, "values": {"mean_charges_e": {"Ca": 1.63, "Si": 3.33, "O": -1.66}, "charges_of_unlike_sites_e": {"O1": -1.66, "O2": -1.61, "O3": -1.64, "O4": -1.66, "O5": -1.67, "O6": -1.66, "O7": -1.67, "O8": -1.64, "O9": -1.66, "O10": -1.69}, "mean_basin_volumes_Å3": {"Ca": 11.3, "Si": 2.7, "O": 13.2}}, "ground_state": {"method": "r²SCAN", "program": "our DFT code", "energy_above_hull_meV_per_atom": 62, "magnetic_order": "none"}, "run_times": {"this_property": ["Our DFT code, r²SCAN single point with Bader charges (32 atoms, 120 k-points): 27 s on 16 vCPUs (Intel Xeon)."]}}